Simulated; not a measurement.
{"material": "amorphous Ti₅₉Hf₄₁ oxide", "family": "amorphous high-κ oxides", "design": {"base": "Hf", "second": "Ti", "second_percent": 59, "third": null, "third_percent": 0, "fourth": null, "fourth_percent": 0, "nitrogen": 0}, "nominal_atomic_percent": {"Hf": 13.67, "O": 66.67, "Ti": 19.67}, "method": "The learned potential PET-MAD-S 1.6 cooled 6 melts of about 102 atoms (starting temperature 3400 to 4200 K) at 75 to 92 K/ps, with its pressure corrected to DFT's, to 45% of their starting temperature, and then to 300 K in a few ps. r²SCAN+rVV10 then relaxed each glass's atoms and volume at 0 K. Springs kept the hot anions from pairing. So fast a quench leaves more disorder than a real glass has, and the composition may really crystallise or unmix. VASP then calculated the cells in r²SCAN+rVV10 at one k-point, without spin. A cell counts as relaxed if no force is over 0.15 eV/Å. A learned potential proposes how the ions follow a strain or a field, and directions in which it slides are pinned. That can leave one cell's modulus a fifth too high. The moduli are Voigt's averages, an upper bound. Neighbours are counted within 1.32 times the cation's usual distance to its three nearest anions, and their means are over the cations. The mean bond length averages each kind of bond's median. The formation energy is from the elements' crystals and molecules, whose runs had their own cutoff and k-meshes, with no correction. The electrons' responses are plain r²SCAN's. The spectrum is of independent electrons on a finer mesh, with the empty bands raised by HSE06's shift. Tauc's line is fitted where α is 30,000 to 200,000 per cm, and no gap is given where it ends well below the cells' lowest transitions. The index is at 633 nm, from ε∞ in a finite field, with that spectrum's dispersion.", "check_against_measurements": {"summary": "Against measurements on dense films and bulk glasses of oxides and oxynitrides, this method's mean error, and its root-mean-square error in a change, were: density 1% low and 5% (45 cases); Young's modulus 18% low and 21% (29 cases); index 1% high and 3% (34 cases); dielectric constant κ 3% low and 37% (76 cases); Tauc gap 13% low and 23% (31 cases, and 1 with no value). Over amorphous materials of all sorts, they were 1% high and 2% for 50 bond lengths, and 1% high and 13% for 53 coordination numbers. No formation energy or thermal conductivity was compared.", "properties": {"density": {"bar": "met", "least_change_taken_as_resolved": "12%"}, "Young's modulus": {"bar": "missed, with an error in a change of 21% (23% among films), against a bar of 11% and 64% for predicting no change", "least_change_taken_as_resolved": "26%"}, "refractive index": {"bar": "missed, with an error in a change of 4.1% among films, against a bar of 3.5% and 19% for predicting no change", "least_change_taken_as_resolved": "7%"}, "dielectric constant κ": {"bar": "missed, with an error in a change of 37% (45% among films), against a bar of 15% and 90% for predicting no change", "least_change_taken_as_resolved": "57%"}, "Tauc gap": {"bar": "missed, with an error in a change of 23%, against a bar of 9% and 39% for predicting no change", "least_change_taken_as_resolved": "26%"}, "mean bond length": {"bar": "missed, with an error in a change of 2.7% among films, against a bar of 2% and 22% for predicting no change", "least_change_taken_as_resolved": "4%"}, "mean coordination number": {"bar": "missed, with an error in a change of 13% (15% among films), against a bar of 10% and 69% for predicting no change", "least_change_taken_as_resolved": "17%"}}}, "density_g_per_cm3": {"mean": 6.341, "standard_error": 0.081, "cells": 6}, "youngs_modulus_gpa": {"mean": 140.574, "standard_error": 5.384, "cells": 6}, "refractive_index": {"mean": 2.267, "standard_error": 0.027, "cells": 4}, "static_dielectric_constant": {"mean": 23.851, "standard_error": 1.23, "cells": 4}, "tauc_gap_ev": {"mean": 4.115, "standard_error": 0.056, "cells": 4}, "mean_coordination": {"mean": 6.03, "standard_error": 0.097, "cells": 6}, "mean_bond_length_angstrom": {"mean": 2.019, "standard_error": 0.005, "cells": 6}, "formation_energy_ev_per_atom": {"mean": -3.477, "standard_error": 0.004, "cells": 6}, "reuss_lower_bound_on_youngs_modulus_gpa": 131.109, "neighbours": {"Hf": {"O": {"number": 6.735, "median_distance_angstrom": 2.123}}, "O": {"Hf": {"number": 1.377, "median_distance_angstrom": 2.123}, "Ti": {"number": 1.638, "median_distance_angstrom": 1.931}}, "Ti": {"O": {"number": 5.542, "median_distance_angstrom": 1.931}}}, "spectrum": {"note": "Near and below the gap it includes the defect states that so fast a quench leaves.", "photon_energy_ev": [3.1, 3.6, 4.1, 4.6, 5.1, 5.6, 6.1, 6.6, 7.1], "epsilon_2": [0.0, 0.0, 0.01, 0.654, 2.337, 4.25, 5.118, 5.122, 5.012]}, "notes_on_the_results": {"remarks": ["HSE06's highest filled and lowest empty levels at Γ, which may be a defect's, lie 4.19, 4.16, 4.20, 4.21 eV apart in the cells. It puts the six levels on each side of the gap 1.20 eV further apart, on average, than r²SCAN does.", "Tauc's line is fitted to the cells' mean r²SCAN spectrum of independent electrons, raised by that much, where α is 30,000 to 200,000 cm⁻¹. α first reaches 10,000 cm⁻¹ at 4.30 eV and 100,000 cm⁻¹ at 4.80 eV.", "The cells' own indices are 2.294, 2.202, 2.325, 2.244, and those cells' mean density is 6.310 g/cm³."]}, "run_times": ["melt and quench on the learned potential PET-MAD-S 1.6 (with VASP's single points, to correct its pressure), 6 runs (99 to 102 atoms): 6,593 to 8,088 s each on 4 vCPUs (AMD EPYC).", "r²SCAN+rVV10 relaxation in VASP, 6 runs (99 to 102 atoms): 494 to 1,477 s each on 16 vCPUs (AMD EPYC, Intel Xeon).", "r²SCAN response to a field in VASP, 4 runs (102 atoms): 988 to 2,543 s each on 16 vCPUs (AMD EPYC, Intel Xeon).", "r²SCAN+rVV10 force constants in VASP, 4 runs (102 atoms): 805 to 2,601 s each on 16 vCPUs (AMD EPYC, Intel Xeon).", "r²SCAN+rVV10 elastic constants in VASP, 6 runs (99 to 102 atoms): 1,392 to 2,574 s each on 16 vCPUs (AMD EPYC).", "HSE06 levels in VASP, 4 runs (102 atoms): 330 to 488 s each on 16 vCPUs (AMD EPYC).", "r²SCAN optical spectrum in VASP, 4 runs (102 atoms): 665 to 851 s each on 16 vCPUs (AMD EPYC, Intel Xeon)."]}